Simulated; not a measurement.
{"formula": "C5H13N3O4S", "space_group": "P-1", "property": "effective masses", "method": {"name": "r²SCAN+rVV10 without spin–orbit coupling or phonons, as the bare bands' conductivity masses, averaged over each edge's carriers at 300 K", "program": "The DFT code and BoltzTraP2 26.3.1"}, "notes": ["A carrier's mass is the harmonic mean over directions.", "The distance to the next band is the least at one k-point, among the states within 0.1 eV of the edge.", "Values are capped at 50 mₑ. A heavier mass is only rough, and the interpolation's noise can make it far too light.", "Coordinates of k are in the reciprocal axes of the conventional cell.", "The remaining notes are on the crystal's structure and ground state.", "In a crystal of molecules, the gap in r²SCAN+rVV10 was typically 35 to 45% narrower than by G₀W₀ in our tests."], "caution": "Some of these results are doubtful; see the notes after them.", "values": {"electron_mass_mₑ": 4.7, "electron_masses_by_direction_mₑ": {"at 2° from a": 1.8, "at 14° from the normal to the ac plane": 18, "at 2° from the normal to the ab plane": "over 50"}, "electron_density_of_states_mass_mₑ": 6.7, "effective_density_of_conduction_states_at_300_K_per_cm3": 4.3e+20, "conduction_bottom_at": "zone-boundary point k = (0.5, 0.5, 0.5)", "distance_to_the_next_conduction_band_eV": 0.37, "hole_mass_mₑ": 7.7, "hole_masses_by_direction_mₑ": {"at 4° from a": 2.9, "at 13° from the normal to the ac plane": 24, "normal to the ab plane": "over 50"}, "hole_density_of_states_mass_mₑ": 10, "effective_density_of_valence_states_at_300_K_per_cm3": 7.9e+20, "valence_top_at": "near k = (0.05, −0.1, 0.3)", "distance_to_the_next_valence_band_eV": 0.08}, "structure": {"cell": {"a": 6.592, "b": 6.662, "c": 11.487, "alpha": 76.13, "beta": 82.68, "gamma": 69.33}, "sites": [["C", "2i", 0.1397, 0.2563, 0.4059], ["C", "2i", 0.2377, -0.0036, 0.5906], ["C", "2i", 0.2377, 0.082, 0.3483], ["C", "2i", 0.3297, 0.871, 0.4166], ["C", "2i", 0.3393, 0.6804, 0.7957], ["H", "2i", 0.0718, 0.3328, 0.5745], ["H", "2i", 0.0883, 0.5331, 0.2131], ["H", "2i", 0.107, 0.2995, 0.9561], ["H", "2i", 0.2131, 0.6663, 0.1146], ["H", "2i", 0.1951, 0.364, 0.0575], ["H", "2i", 0.2469, 0.5962, 0.766], ["H", "2i", 0.2377, 0.1102, 0.2517], ["H", "2i", 0.3081, 0.973, 0.0743], ["H", "2i", 0.3319, 0.6512, 0.8935], ["H", "2i", 0.4198, 0.7311, 0.2715], ["H", "2i", 0.491, 0.5454, 0.4077], ["H", "2i", 0.5079, 0.6264, 0.7627], ["H", "2i", 0.5244, 0.7806, 0.0633], ["O", "2i", 0.0463, 0.4548, 0.3561], ["O", "2i", 0.1172, 0.5772, 0.125], ["O", "2i", 0.2282, 0.2486, 0.0105], ["O", "2i", 0.3776, 0.8139, 0.1026], ["N", "2i", 0.1452, 0.2044, 0.5298], ["N", "2i", 0.3306, 0.828, 0.5395], ["N", "2i", 0.4217, 0.7013, 0.3626], ["S", "2i", 0.2205, 0.9718, 0.7461]], "relaxed_in": "r²SCAN+rVV10", "starting_structure": "a measured one from the Crystallography Open Database"}, "ground_state": {"method": "r²SCAN+rVV10", "program": "dft", "energy_above_hull_meV_per_atom": 96, "magnetic_order": "none"}, "notes_on_the_results": {"notes": ["Electrons, whose edge lies at the zone-boundary point k = (0.5, 0.5, 0.5): 1.75 mₑ at 2° from a, 18.3 at 14° from the normal to the ac plane and 130 at 2° from the normal to the ab plane, with a harmonic mean of 4.72. Their density-of-states mass, with all bands and valleys, is 6.69 mₑ. At the edge's own wavevector, the next band lies 0.50 eV higher. Among the states within 0.1 eV of the edge, that vertical distance falls to about 0.37 eV.", "Holes, whose edge lies at a point near k = (0.05, −0.1, 0.3): 2.87 mₑ at 4° from a, 24.2 at 13° from the normal to the ac plane and 3400 normal to the ab plane, with a harmonic mean of 7.69. Their density-of-states mass, with all bands and valleys, is 9.99 mₑ. At the edge's own wavevector, the next band lies 0.14 eV lower. Among the states within 0.1 eV of the edge, that vertical distance falls to about 0.08 eV.", "HSE06 puts the valence top at zone-boundary point k = (0, 0, 0.5), so the holes' masses may differ from these.", "The remaining notes are on the crystal's structure and ground state.", "Its volume ends 8% smaller than in the measured structure from which it began. The calculation leaves out thermal and zero-point expansion."], "on_the_method": {"known_error": "We have no test on crystals of molecules or on bands as narrow as its electrons' and holes', whose masses depend strongly on the functional, and whose real carriers often hop as small polarons."}}, "run_times": {"this_property": ["r²SCAN+rVV10 single point with band energies, 5 runs (52 atoms, 24 k-points): from 7 s (bands at 2 k-points) to 39 s (bands at 320 k-points) on 16 vCPUs (AMD EPYC), summing to 2.2 min.", "BoltzTraP2, band interpolation and Boltzmann transport (52 atoms, 4 bands, 328 irreducible k-points): 2 s on 4 vCPUs (AMD EPYC).", "Together these used 35 vCPU-minutes."]}}